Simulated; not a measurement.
{"formula": "WRu2Ir", "space_group": "Ama2", "property": "optical response and colour of a metal", "method": {"name": "r²SCAN", "program": "dft", "known_error": "In our tests on 21 metals, its reflectance near 633 nm missed the measured one by 4 percentage points in the median, but by 19 to 28 in copper, TiN and AuAl₂, and in an earlier test by 38 in VN."}, "notes": ["The spectrum is that of independent particles, without local fields or spin–orbit coupling. The free electrons' damping isn't calculated, but taken as 0.1 eV. The transitions between bands are smeared by 0.1 eV, and their lifetimes, which would smooth peaks and dips, are left out.", "A reflectance is a flat surface's at normal incidence, and the colour is that of its mirror reflection in daylight. They and ε are means over polarisations. The film is free-standing and has that mean ε, and the sunlight is AM1.5G. The sphere is far smaller than the wavelength, and a value for a range is a mean over photon energy. The dip is the lowest clear local minimum from 390 to 750 nm, and its place is only rough.", "The lowest plasmon is taken as the first energy at which ε₁ rises through zero with an ε₂ under 2, or under 5 if that zero is sharp."], "structure": {"cell": {"a": 4.354, "b": 9.502, "c": 5.473}, "sites": [["W", "4b", 0.25, 0.1675, 0], ["Ru", "4b", 0.25, 0.1666, 0.4978], ["Ru", "4b", 0.25, 0.4159, 0.7488], ["Ir", "4b", 0.25, 0.4165, 0.2465]], "relaxed_in": "r²SCAN", "starting_structure": "a calculated one from the Open Quantum Materials Database"}, "values": {"unscreened_plasma_energy_of_free_electrons_eV": 4.73, "least_unscreened_plasma_energy_over_polarisations_eV": 4.5, "polarisation_of_plasmon_and_onset": "none, as they are those of the mean ε", "lowest_plasmon_eV": null, "interband_onset_eV": null, "reflectance_percent": {"450 nm": 62, "550 nm": 62, "633 nm": 60, "650 nm": 59}, "permittivity_at_633_nm": {"ε1": 18, "ε2": 39}, "dip_in_reflectance": {"wavelength_nm": 670, "reflectance_percent": 59}, "interband_ε2": {"0.5 eV": 102, "0.75 eV": 53, "1 eV": 35, "1.25 eV": 35, "1.5 eV": 38, "2 eV": 40, "3 eV": 40, "5 eV": 13}, "colour_CIELAB": {"L*": 83, "a*": -1, "b*": -1, "C*": 1}, "sunlight_absorbed_by_an_opaque_piece_percent": 37, "daylight_through_a_10_nm_film_percent": 9, "width_of_hyperbolic_range_eV": 0.0, "absorption_of_a_small_sphere_in_water_um2_per_um3": {"400 to 700 nm": 5.9, "700 to 1350 nm": 3.3}, "mean_interband_ε2_from_800_to_2500_nm": 47}, "ground_state": {"method": "r²SCAN", "program": "dft", "energy_above_hull_meV_per_atom": 13, "magnetic_order": "none"}, "notes_on_the_results": {"notes": ["The free electrons' plasma energy is 4.73 eV (5.0 along a, 4.5 along b and 4.7 along c). The mean ε₁ first rises through zero at 1.04 eV, but with an ε₂ of 36 that is too damped to count as a plasmon. The mean ε has no plasmon up to 24 eV.", "Up to 8 eV, the mean ε₂ of the transitions between bands has a local peak of 42 at 2.2 eV. It is already over 1 at 0.3 eV, the lowest energy that is looked at, so no onset is given.", "At 633 nm, depending on the polarisation, it reflects 63% along a, 58% along b and 57% along c, a contrast of 5 points by the unrounded values.", "The absorption of a small sphere of it in water has no strong, clear peak between 0.5 and 5 eV, but rises to 28 μm² per μm³ by 5 eV. The sphere's plasmon needs ε₁ near −3.5 and a small ε₂.", "From 2.37 eV to 3.25 eV, ε₁ is negative for one polarisation and positive for another, and that is the widest of several such stretches. But to count as hyperbolic it has to be larger in size than ε₂ in both, and no such range is 0.05 eV wide. Within that stretch it comes nearest at 2.98 eV, where ε is −7.3 + 37i along a, 7.2 + 42i along b and 7.8 + 41i along c.", "The remaining notes are on the crystal's structure and ground state.", "The crystal lies 13 meV per atom above another structure of this formula, one built by analogy with a form of WOs₂Ir, in space group Cmcm."]}, "run_times": {"this_property": ["r²SCAN single point with independent-particle optics (8 atoms, 576 k-points, 288-point k-mesh for the optics, 140 bands, k·p interpolation between the k-points): 2.0 min on 4 vCPUs (Intel Xeon)."]}}